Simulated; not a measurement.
{"material": "amorphous SiO₂/largely crystalline HfO₂ with an oxide layer of 50% Be and 50% Ga", "family": "dipole layers between amorphous silica and largely crystalline hafnia", "design": {"dopant": "Be", "codopant": "Ga", "share": 50}, "added_cations_1e14_per_cm2": {"Be": 3.63, "Ga": 3.63}, "method": "Learned potentials made this structure. NEP89 quenched the two films, and PET-MAD relaxed them, and then, with every mass set to 25 u, melted the middle of the stack at 5000 K, held it at 3200 K for 4.5 ps, cooled it to 1400 K in 9 ps and then to 100 K, and relaxed it. r²SCAN at 500 eV (PAW, Γ point, dipole correction) then relaxed it for up to 12 steps, towards 0.12 eV/Å. Atoms tagged 0 stayed where the potentials put them, and those tagged 2 moved as one body. The undoped stacks' and crystalline oxides' values were calculated beforehand in the DFT code, with the same PAW files. A threshold shift is the vacuum step of a blank, which is the same stack with a layer of HfO₂, less this stack's.", "check_against_measurements": "This method missed its check: for six elements, differences between mean shifts were 0.32 V off, where 0.25 was allowed and predicting no change gives 0.44. That supports a large change's direction, and not its size. The other quantities are unchecked. No measured shift was compared for Be. No measured shift was compared for Ga.", "limits": "There is no silicon channel, gate metal or fixed charge, and the layer was put at the interface by hand. The potentials have no explicit long-range electrostatics. PET-MAD's energies favour large dipoles more than r²SCAN's do, so it probably exaggerates differences between layers. The slab's free faces can set its gap. The melt's height is fixed by an assumed volume for each oxide, which the added thickness mostly repeats.", "note": "This is one small glass. Its step scatters from glass to glass by 0.6 to 1.2 V, depending on the layer, so only the mean of many is a prediction. A state's shares are as the DFT code divides it among the atoms, and another division would give other shares.", "zero_of_the_shifts": "The blank only adds HfO₂ to HfO₂, which should shift nothing, yet its vacuum step lies 0.26 ± 0.05 V from that of the stack with no layer, for an unknown cause. So the zero of these shifts is unsure by about that much, and those from the blank were mostly more negative than the measured ones.", "threshold_shift_of_all_cells_V": {"mean": 0.03, "standard_error": 0.076, "cells": 126, "mean_from_the_stack_with_no_layer": 0.293}, "r2SCAN": {"vacuum_step_hafnia_less_silica_eV": -1.535, "slab_gap_eV": 3.845, "highest_filled_state_shares": {"O": 0.94, "Si": 0.04, "Hf": 0.0, "Ga": 0.0, "Be": 0.01}, "lowest_empty_state_shares": {"O": 0.52, "Si": 0.02, "Hf": 0.31, "Ga": 0.13, "Be": 0.02}, "threshold_shift_V": 0.537, "largest_force_left_eV_per_angstrom": 0.119, "dopants": {"Be": {"effective_coordination_number": 2.82, "oxygen_bond_angstrom": 1.537, "share_of_its_oxygens_on_Si": 0.58, "share_of_its_oxygens_on_Hf": 0.58}, "Ga": {"effective_coordination_number": 3.94, "oxygen_bond_angstrom": 1.864, "share_of_its_oxygens_on_Si": 0.33, "share_of_its_oxygens_on_Hf": 0.67}}, "Si_O_Si_bridges": 40, "oxygens_on_one_Si": 16, "O_O_bonds": 0}, "structure_from_the_learned_potentials": {"cell_angstrom": [10.5, 10.5, 28.0], "elements": "O O Si Si Si Si O Si O O O Si O O O O O O O O Si Si Si Si O O O O O O O Si O O O O O O Si O Si O O O Si Si Si Si O O Si Si Si O O O Si O O O O O O Si Si Si O O O O O O Hf O O O Hf O Hf O O Hf Hf O Hf O O O O Hf O Hf Hf O O O O O O O O O O O O O O O O Hf O O Hf Hf O Hf O O O O Hf Hf Hf O Hf Hf Hf Hf O O O O O O Hf O O O O Hf Hf O O Hf O O O O Ga Be Be Be O O Ga O Ga O Be Ga O O", "tags": "010000111110011101010010010000100010011011011011111011111011000100110000112111222221222122211122112221212111111212222112121212211211222112112121111111111111111111", "positions_angstrom": [[1.488, 1.186, 6.891], [3.582, 1.468, 9.853], [5.208, 3.607, 6.235], [2.001, 6.512, 8.456], [0.108, 1.765, 7.586], [2.524, 10.424, 6.665], [8.732, 2.503, 10.757], [8.145, 0.082, 14.545], [5.287, 2.249, 11.639], [2.006, 8.3, 16.231], [8.667, 9.141, 14.042], [10.142, 4.735, 7.886], [2.964, 9.984, 8.184], [9.006, 7.808, 10.212], [4.444, 9.578, 10.245], [4.103, 9.388, 14.94], [0.076, 7.246, 5.092], [8.33, 6.884, 12.62], [6.92, 10.474, 6.104], [5.356, 9.166, 12.633], [5.449, 0.636, 6.438], [6.545, 5.991, 6.377], [4.501, 5.418, 11.67], [3.738, 6.014, 6.1], [5.057, 3.62, 7.852], [6.771, 4.114, 10.001], [7.717, 6.801, 5.621], [5.443, 2.107, 5.758], [2.614, 6.814, 5.268], [1.752, 9.341, 5.734], [2.198, 7.202, 9.866], [5.653, 4.68, 8.915], [9.348, 0.839, 7.076], [1.266, 7.563, 7.46], [7.29, 9.709, 10.961], [9.539, 5.99, 7.065], [3.376, 6.123, 7.685], [2.712, 8.548, 12.043], [8.365, 3.998, 10.214], [9.103, 8.836, 6.207], [4.031, 9.498, 11.834], [0.305, 1.888, 9.197], [10.342, 3.314, 7.105], [10.356, 3.321, 13.608], [6.968, 5.942, 12.912], [9.23, 7.217, 6.021], [3.72, 1.843, 11.433], [3.627, 8.165, 15.826], [4.485, 5.003, 10.078], [8.922, 4.256, 8.766], [9.968, 1.392, 10.497], [4.172, 0.146, 9.063], [2.05, 7.199, 11.464], [7.461, 4.382, 13.112], [9.137, 5.186, 11.03], [0.469, 6.967, 11.847], [9.409, 6.748, 11.363], [7.96, 9.428, 8.301], [2.697, 2.965, 12.001], [9.584, 10.392, 10.071], [6.523, 4.466, 5.809], [3.907, 4.44, 5.672], [3.986, 0.092, 5.918], [8.382, 9.326, 9.89], [1.427, 7.761, 5.843], [8.323, 10.082, 6.874], [5.888, 6.302, 11.763], [3.029, 6.015, 12.018], [5.176, 6.732, 5.91], [1.083, 5.178, 8.496], [6.45, 5.825, 8.028], [5.37, 0.556, 8.057], [4.056, 4.638, 18.42], [2.317, 0.332, 19.315], [7.557, 4.268, 21.086], [7.756, 10.375, 16.106], [3.764, 0.82, 15.244], [9.413, 5.8, 19.14], [7.558, 8.049, 22.465], [0.563, 6.803, 20.883], [4.058, 4.274, 21.095], [5.808, 5.385, 21.369], [4.056, 8.052, 22.471], [6.891, 8.264, 18.637], [5.808, 0.141, 21.378], [0.558, 4.273, 21.095], [9.308, 1.504, 22.858], [5.131, 3.051, 18.775], [2.307, 1.508, 22.865], [4.058, 2.804, 22.489], [5.808, 1.506, 22.855], [0.819, 6.698, 18.824], [7.646, 6.292, 18.336], [0.188, 1.338, 11.922], [2.308, 9.201, 22.902], [2.308, 3.953, 22.908], [10.331, 8.425, 18.34], [2.318, 4.183, 14.869], [9.304, 3.949, 22.907], [0.561, 9.527, 21.085], [4.05, 1.555, 20.902], [4.618, 2.397, 14.377], [2.306, 6.758, 22.849], [1.82, 1.49, 14.714], [7.556, 1.551, 20.9], [7.682, 2.282, 18.158], [10.431, 3.087, 16.304], [4.777, 4.596, 16.502], [5.692, 5.833, 19.07], [3.933, 1.343, 18.509], [7.336, 2.808, 15.154], [4.046, 6.803, 20.885], [8.356, 7.367, 14.861], [0.56, 8.051, 22.47], [5.81, 9.196, 22.897], [2.308, 0.146, 21.383], [7.558, 9.523, 21.079], [2.429, 8.064, 18.877], [7.045, 0.648, 13.432], [4.056, 9.528, 21.085], [1.521, 9.613, 17.95], [0.558, 2.804, 22.49], [6.428, 3.05, 16.981], [9.309, 6.754, 22.837], [8.619, 9.498, 17.72], [9.308, 5.384, 21.369], [2.307, 5.391, 21.374], [4.89, 8.301, 19.037], [5.205, 10.308, 19.088], [5.811, 3.95, 22.908], [2.806, 0.362, 16.949], [10.417, 10.476, 16.89], [5.806, 6.756, 22.836], [0.56, 1.556, 20.903], [7.558, 2.802, 22.486], [2.369, 5.396, 19.281], [8.886, 0.223, 19.251], [9.306, 9.194, 22.895], [8.376, 7.564, 16.82], [6.195, 2.687, 13.311], [9.309, 0.14, 21.378], [5.048, 1.456, 16.732], [7.556, 6.797, 20.881], [9.004, 4.016, 15.078], [7.679, 4.821, 16.889], [3.486, 0.48, 12.339], [9.434, 1.122, 14.396], [9.585, 5.85, 14.854], [0.271, 1.3, 15.737], [10.008, 1.888, 13.119], [6.609, 9.919, 12.265], [8.011, 1.5, 19.357], [3.31, 6.664, 15.152], [4.784, 4.584, 13.124], [1.546, 3.96, 16.594], [6.621, 6.54, 14.389], [4.035, 4.906, 14.824], [1.233, 5.787, 16.92], [1.881, 6.756, 15.943], [1.735, 3.013, 13.522], [4.531, 7.964, 17.147], [2.708, 3.153, 17.751]]}, "structure_after_r2SCAN": {"cell_angstrom": [10.5, 10.5, 28.0], "elements": "O O Si Si Si Si O Si O O O Si O O O O O O O O Si Si Si Si O O O O O O O Si O O O O O O Si O Si O O O Si Si Si Si O O Si Si Si O O O Si O O O O O O Si Si Si O O O O O O Hf O O O Hf O Hf O O Hf Hf O Hf O O O O Hf O Hf Hf O O O O O O O O O O O O O O O O Hf O O Hf Hf O Hf O O O O Hf Hf Hf O Hf Hf Hf Hf O O O O O O Hf O O O O Hf Hf O O Hf O O O O Ga Be Be Be O O Ga O Ga O Be Ga O O", "tags": "010000111110011101010010010000100010011011011011111011111011000100110000112111222221222122211122112221212111111212222112121212211211222112112121111111111111111111", "positions_angstrom": [[1.488, 1.186, 6.891], [3.556, 1.461, 9.828], [5.208, 3.607, 6.235], [2.001, 6.512, 8.456], [0.108, 1.765, 7.586], [2.524, 10.424, 6.665], [8.743, 2.532, 10.776], [8.182, 0.153, 14.425], [5.316, 2.261, 11.536], [2.052, 8.36, 16.084], [8.712, 9.214, 13.924], [10.142, 4.735, 7.886], [2.964, 9.984, 8.184], [9.091, 7.828, 10.13], [4.453, 9.593, 10.248], [4.136, 9.469, 14.815], [0.076, 7.246, 5.092], [8.333, 6.958, 12.503], [6.92, 10.474, 6.104], [5.393, 9.167, 12.605], [5.449, 0.636, 6.438], [6.545, 5.991, 6.377], [4.513, 5.483, 11.602], [3.738, 6.014, 6.1], [5.057, 3.62, 7.852], [6.781, 4.147, 10.012], [7.717, 6.801, 5.621], [5.443, 2.107, 5.758], [2.614, 6.814, 5.268], [1.752, 9.341, 5.734], [2.209, 7.231, 9.852], [5.653, 4.68, 8.915], [9.348, 0.839, 7.076], [1.266, 7.563, 7.46], [7.315, 9.662, 10.938], [9.539, 5.99, 7.065], [3.376, 6.123, 7.685], [2.72, 8.6, 12.039], [8.381, 4.028, 10.212], [9.103, 8.836, 6.207], [4.061, 9.525, 11.837], [0.308, 1.914, 9.186], [10.342, 3.314, 7.105], [10.373, 3.41, 13.492], [6.969, 6.022, 12.793], [9.23, 7.217, 6.021], [3.746, 1.87, 11.386], [3.673, 8.225, 15.675], [4.47, 5.006, 10.041], [8.909, 4.248, 8.748], [9.981, 1.419, 10.482], [4.172, 0.146, 9.063], [2.068, 7.252, 11.447], [7.488, 4.471, 12.961], [9.214, 5.217, 10.973], [0.494, 7.019, 11.837], [9.458, 6.782, 11.299], [7.96, 9.428, 8.301], [2.735, 3.011, 11.917], [9.586, 10.425, 10.062], [6.523, 4.466, 5.809], [3.907, 4.44, 5.672], [3.986, 0.092, 5.918], [8.416, 9.328, 9.866], [1.427, 7.761, 5.843], [8.323, 10.082, 6.874], [5.884, 6.39, 11.65], [3.049, 6.067, 11.988], [5.176, 6.732, 5.91], [1.083, 5.178, 8.496], [6.45, 5.825, 8.028], [5.37, 0.556, 8.057], [4.123, 4.709, 18.283], [2.384, 0.432, 19.138], [7.64, 4.368, 20.898], [7.778, 10.453, 15.98], [3.784, 0.901, 15.049], [9.483, 5.884, 18.967], [7.641, 8.149, 22.277], [0.645, 6.903, 20.696], [4.14, 4.374, 20.908], [5.891, 5.485, 21.182], [4.139, 8.152, 22.283], [6.938, 8.341, 18.485], [5.891, 0.241, 21.19], [0.641, 4.373, 20.908], [9.39, 1.604, 22.67], [5.192, 3.117, 18.609], [2.39, 1.608, 22.677], [4.14, 2.904, 22.301], [5.891, 1.606, 22.668], [0.877, 6.793, 18.641], [7.707, 6.371, 18.181], [0.249, 1.384, 11.877], [2.391, 9.301, 22.714], [2.39, 4.053, 22.721], [10.387, 8.514, 18.18], [2.354, 4.267, 14.744], [9.387, 4.049, 22.719], [0.643, 9.627, 20.898], [4.133, 1.655, 20.714], [4.692, 2.495, 14.253], [2.389, 6.858, 22.661], [1.84, 1.595, 14.589], [7.639, 1.651, 20.712], [7.727, 2.352, 17.98], [10.466, 3.179, 16.191], [4.84, 4.687, 16.368], [5.77, 5.891, 18.91], [3.997, 1.42, 18.316], [7.389, 2.887, 14.996], [4.128, 6.903, 20.697], [8.378, 7.441, 14.727], [0.642, 8.151, 22.282], [5.893, 9.296, 22.709], [2.391, 0.246, 21.195], [7.641, 9.623, 20.891], [2.494, 8.175, 18.722], [7.07, 0.691, 13.319], [4.139, 9.628, 20.898], [1.571, 9.712, 17.787], [0.64, 2.904, 22.302], [6.465, 3.11, 16.81], [9.392, 6.854, 22.649], [8.657, 9.567, 17.577], [9.39, 5.484, 21.181], [2.39, 5.491, 21.186], [4.926, 8.39, 18.872], [5.267, 10.388, 18.893], [5.894, 4.05, 22.72], [2.85, 0.441, 16.767], [10.459, 10.542, 16.721], [5.889, 6.856, 22.648], [0.642, 1.656, 20.715], [7.64, 2.902, 22.298], [2.439, 5.504, 19.104], [8.966, 0.32, 19.076], [9.389, 9.294, 22.707], [8.433, 7.632, 16.68], [6.26, 2.754, 13.173], [9.392, 0.24, 21.191], [5.088, 1.528, 16.548], [7.639, 6.897, 20.694], [9.038, 4.118, 14.987], [7.744, 4.886, 16.731], [3.549, 0.526, 12.353], [9.448, 1.215, 14.288], [9.623, 5.942, 14.71], [0.296, 1.397, 15.611], [10.032, 1.971, 13.032], [6.644, 9.928, 12.228], [8.093, 1.592, 19.178], [3.355, 6.73, 14.997], [4.842, 4.646, 13.02], [1.59, 4.036, 16.469], [6.637, 6.605, 14.279], [4.077, 4.966, 14.702], [1.274, 5.863, 16.754], [1.92, 6.823, 15.766], [1.735, 3.115, 13.403], [4.587, 8.012, 16.987], [2.769, 3.236, 17.608]]}, "run_times": ["melt and quench of 2 cells with the learned potential PET-MAD, 64 runs (162 atoms): 2,162 to 5,181 s each on 4 vCPUs (AMD EPYC, Intel Xeon).", "r²SCAN relaxation, 127 runs (162 atoms): 99 to 544 s each on 16 vCPUs (AMD EPYC, Intel Xeon).", "HSE06 single point, 4 runs (162 atoms): 390 to 727 s each on 16 vCPUs (AMD EPYC, Intel Xeon)."]}